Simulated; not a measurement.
{"formula": "Y2FeC", "space_group": "Immm", "property": "one free layer's structure and bands, and the energy to peel it off the crystal", "method": {"name": "r²SCAN+rVV10", "program": "dft", "known_error": "Layers with moments or a Hubbard U are all but untested against measurement, and in our tests of r²SCAN+rVV10 on others its exfoliation energies lay within the wide scatter of measurements for three crystals and 35% under the one measurement for a fourth, and of gapless layers only graphene has been compared, whose work function it put 0.3 eV too low."}, "notes": ["The layer's values leave out spin–orbit coupling.", "The free layer keeps the order of spins that it has within the crystal, and no other was tried.", "r²SCAN can give a metal moments that the real one lacks, so the layer's may be false, and so may the bands that it has with them.", "The layer was relaxed with about 14 Å of vacuum between its images, keeping its symmetry, and wasn't tested for distortions or unstable vibrations. Its cell is converged to about 0.3% by its stress, with any steps made between relaxations in fixed cells.", "The space group and the ground state are the bulk crystal's, as are the sizes of the errors in the later notes, though their warnings about the method hold for the layer too.", "The remaining notes are on the crystal's structure and ground state.", "r²SCAN puts the magnetic metals Cr, Fe and Co too low in energy beside many of their compounds, so one that has been made can seem unstable, most of all where that element is among its competing phases.", "r²SCAN+rVV10 can give a metal moments that are too large, or that the real one lacks, and can choose the wrong order."], "caution": "Some of these results are doubtful; see the notes after them.", "values": {"exfoliation_energy_meV_per_Å2": 112.7, "exfoliation_energy_meV_per_atom": 371, "layer_band_gap_eV": 0.0, "layer_states_at_fermi_level_per_eV_per_atom": 0.71, "layer_work_function_eV": 3.57, "layer_magnetic_order": "antiferromagnetic", "layer_thickness_between_outermost_nuclei_Å": 3.31, "layer_strain_when_freed_percent": {"least": -1.6, "greatest": -0.5}, "layer_spacing_in_the_crystal_Å": 6.41, "shortest_contact_between_layers_Å": 3.97}, "structure": {"free_layer": {"layer_group_in_its_standard_setting": "pmmm", "cell": {"a": 3.485, "b": 7.406, "gamma": 90.0}, "columns": ["element", "x", "y", "height_Å", "moment_within_its_sphere_μB"], "atoms": [["Y", 0.0, 0.0, -1.655, 0.0], ["Y", 0.0, 0.5, -1.655, 0.0], ["Y", 0.0, 0.0, 1.655, 0.0], ["Y", 0.0, 0.5, 1.655, 0.0], ["Fe", 0.5, 0.25, 0.0, -1.99], ["Fe", 0.5, 0.75, 0.0, 1.99], ["C", 0.5, 0.0, 0.0, 0.0], ["C", 0.5, 0.5, 0.0, 0.0]], "relaxed_in": "r²SCAN+rVV10"}, "bulk_crystal": {"cell": {"a": 3.543, "b": 3.723, "c": 12.819}, "sites": [["Y", "4i", 0, 0, 0.3688], ["Fe", "2a", 0, 0, 0], ["C", "2d", 0.5, 0, 0.5]], "relaxed_in": "r²SCAN+rVV10", "starting_structure": "a calculated one from the Alexandria database"}}, "ground_state": {"method": "r²SCAN+rVV10", "program": "dft", "energy_above_hull_meV_per_atom": 55, "magnetic_order": "antiferromagnetic"}, "notes_on_the_results": {"notes": ["Those differ slightly, which adds to the error of any difference between the runs, and can by itself fail a check.", "The cell given is the layer's magnetic one, with 2 times the area of its chemical cell.", "The shortest contact between the crystal's layers is Y–Y, which may be partly a chemical bond, unlike those in the van der Waals crystals of our tests."]}, "run_times": {"this_property": ["r²SCAN+rVV10 single point, 3 runs (8 atoms, 1,408 k-points, spin-polarised): 43 to 60 s each on 16 vCPUs (AMD EPYC), summing to 2.5 min.", "r²SCAN+rVV10 single point, 2 runs (8 atoms, 128 k-points, spin-polarised, cell with vacuum): 43 s to 7.1 min each on 16 vCPUs (AMD EPYC).", "r²SCAN+rVV10 relaxation in a fixed cell, 4 runs (8 atoms, 128 k-points, spin-polarised, cell with vacuum): from 94 s (3 steps) to 2.6 min (4 steps) on 16 vCPUs (AMD EPYC), summing to 8.2 min.", "r²SCAN+rVV10 single point with band energies (8 atoms, 128 k-points, bands at 126 k-points, spin-polarised, cell with vacuum): 50 s on 16 vCPUs (AMD EPYC).", "Together these used 5.2 vCPU-hours."]}}